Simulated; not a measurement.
{"series": "Knocking atoms off Si(111), with one H on each top Si atom, then modified (H replaced by F: 9 in the cell, or 7.8 per nm²), along the normal", "what_changes": "the kicked atoms", "about": "These values are gathered from the members' own records, and the series may have further members that aren't given here. A pair of members is compared in the methods that have both. The methods disagree on it if two put it in opposite orders, each by more than any stated margin, and it's otherwise too close to tell if one is within that margin. Signs are counted likewise. A percentage is null where the mean size is within the margin. Agreement between methods doesn't show that they're right.", "quantities": [{"quantity": "the least kick that takes it off, in eV", "methods_and_checks": ["Molecular dynamics in r²SCAN in VASP, on few k-points, with each threshold found to within 3%. Where surfaces are compared, each has one site, chosen for its few bonds to the host, and beside a foreign atom if any is. It needn't be the easiest site. A group's atoms all get the same velocity, and the threshold for a recoil of just one of them could be quite different. A sample was searched again in other functionals. Three thresholds in r²SCAN were checked against electron-beam damage. A threshold's largest part is the energy to free an atom, which was checked by 24 elements' cohesive energies, without zero-point or spin–orbit terms. In r²SCAN those are a mean of 0.36 eV (6%) off, and the differences between elements 0.51 eV (25%), of which 94% have the right sign. The three thresholds meet the marks that were set beforehand, but those differences miss theirs, of 20%, so a comparison between elemental solids is rough."], "members": [{"member": "F from atom 39, with 1 bond to Si", "r²SCAN": 6.67}, {"member": "SiF from atom 36, with 3 bonds to Si", "r²SCAN": 7.3}]}, {"quantity": "the frozen removal energy, in eV", "methods_and_checks": ["In VASP, on few k-points. The energy to take the kicked atoms far away with every atom frozen, theirs and the slab's, as single points on the r²SCAN structure. The slab and the free atoms are each neutral, and each the lowest that a few starting spins led to. The other methods start from r²SCAN's electronic states, and only rVV10 has long-range dispersion. Nothing relaxes, so it's more than a desorption energy. It can't be measured."], "members": [{"member": "F from atom 39, with 1 bond to Si", "r²SCAN": 5.72, "r²SCAN+rVV10": 5.77, "PBEsol": 6.1, "RPBE": 5.5, "HSE06": 5.61}, {"member": "SiF from atom 36, with 3 bonds to Si", "r²SCAN": 6.08, "r²SCAN+rVV10": 6.26, "PBEsol": 5.89, "RPBE": 5.19, "HSE06": 6.21}], "agreement": {"margin": 0.1, "all methods": {"on_each_member's_sign": {"agree": 2, "disagree": 0}, "on_each_pair's_order": {"agree": 0, "disagree": 1}}, "r²SCAN+rVV10 against r²SCAN": {"on_each_member's_sign": {"agree": 2, "disagree": 0}, "on_each_pair's_order": {"agree": 1, "disagree": 0}, "mean_difference": 0.115, "mean_absolute_difference_as_percent_of_the_mean_size": 1.9, "mean_absolute_difference_in_changes_between_members_as_percent_of_their_mean_size": 36.1}, "PBEsol against r²SCAN": {"on_each_member's_sign": {"agree": 2, "disagree": 0}, "on_each_pair's_order": {"agree": 0, "disagree": 1}, "mean_difference": 0.095, "mean_absolute_difference_as_percent_of_the_mean_size": 4.8, "mean_absolute_difference_in_changes_between_members_as_percent_of_their_mean_size": 158.3}, "RPBE against r²SCAN": {"on_each_member's_sign": {"agree": 2, "disagree": 0}, "on_each_pair's_order": {"agree": 0, "disagree": 1}, "mean_difference": -0.555, "mean_absolute_difference_as_percent_of_the_mean_size": 9.4, "mean_absolute_difference_in_changes_between_members_as_percent_of_their_mean_size": 186.1}, "HSE06 against r²SCAN": {"on_each_member's_sign": {"agree": 2, "disagree": 0}, "on_each_pair's_order": {"agree": 1, "disagree": 0}, "mean_difference": 0.01, "mean_absolute_difference_as_percent_of_the_mean_size": 2.0, "mean_absolute_difference_in_changes_between_members_as_percent_of_their_mean_size": 66.7}}}]}